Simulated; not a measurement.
{"step": "Rh(cod)(Cp)* → Rh(cyclo[CH2CH2CHCHCH2CHCHCH])(Cp)* + H*", "covered_by": "H*, 8 in the cell, or 5.1 a nm²", "abbreviations": {"cod": "1,5-cyclooctadiene, C8H12", "Cp": "cyclopentadienyl, C5H5"}, "face": "Rh(111)", "about": "Part of a network of reactions for the thermal atomic layer deposition of Rh on itself. The slab was cut from the crystal at rev-vdW-DF2's lattice (a = 3.811 Å), and is 6.6 Å thick, with its lowest 50% of atoms held. In rev-vdW-DF2's tests of this slab with Cl, CO and an adatom, a finer k-mesh than the energies' moved an energy of adsorption by up to 0.01 eV (0.6%), a wider cell (where the site was the same) by 0.04 eV (2.1%), and more held layers by 0.06 eV (3.0%), where the percentages are of those energies' mean size. The clean slab has no moment in rev-vdW-DF2, but r²SCAN+rVV10 has a magnetic state that is 3 meV an atom lower, which isn't used.", "method": "Plane-wave PAW DFT in our DFT code. rev-vdW-DF2 made the structures and vibrations, from starts that learned potentials proposed, and r²SCAN+rVV10, optB88-vdW and RPBE are single points on those structures. optB88-vdW is close kin to rev-vdW-DF2, so their agreement shows little. RPBE has no dispersion, so it binds large fragments too weakly, to the slab and to each other. A star marks what is adsorbed. Energies are electronic, with no zero-point energy unless they say so. PET-MAD ran with D3 dispersion. The slab is Rh100, with its lowest 50 atoms held, in a cell of 1.57 nm² by 27.5 Å, with a dipole correction. Its k-mesh is 2×2 shifted for structures and 3×3 for energies, which are extrapolated from a Gaussian smearing of 0.2 eV. Each energy had a search for lower electronic states. rev-vdW-DF2's also tested for a magnet, and the other methods have spin only where it found one. In a bond or a structure the slab's atoms are marked (s) and the layer's (l), and z is from the slab's highest atom under the layer alone. Atoms count as bonded within 1.22 times the sum of their covalent radii plus 0.1 Å, and hollows of different stacking aren't told apart. Wavenumbers are with the slab held still, so by the reduced mass the stretch of a bond to one of its atoms is too low, by up to about half where that atom is much the lighter. The layer is held still too, so the stretch of a heavy atom's bond to one of its light atoms can be several times too low. The layer's copies are spectators, and whatever the equation names is added to them. Every structure has that same count, which stay whole on the slab but are arranged anew, and its energy is taken against the layer alone, as its own search arranged it, which needn't be the lowest way. What is added can squeeze the spectators into the rest of a small cell, which can cost more than on a wide face at this coverage. Only a metal atom that is added, bare or in a complex, may bond to spectators, and not if one of its ligands is their like. Any other bond to one counts as another species, and so as another step. Whether such a layer would form, or last at a process's temperature, isn't tested here. Each reactant and product is at its lowest found, in a cell of its own with the whole layer. But Rh(cod)(Cp)* was sought by landing the free molecule, so a lower form may lie behind a barrier. A path may pass through such a form, and the values still count from the given one.", "the_layer_alone_in_rev-vdW-DF2": {"copies_by_their_bonds": {"H to 3 Rh": 8}}, "search": "The learned potential PET-MAD began 18 scans and 40 guesses with the bonds half made, tried tops in 64 further arrangements of the spectators, and refined the lowest. DFT tried 3 of its lowest paths, and a lower one may exist. Moves between sites, of the spectators too, are taken to be faster than the step.", "known_errors": ["Against 15 barriers of small molecules on Ru, Rh, Ir and NiAl, derived from measurements (three are those of functionals that match molecular beams, one of them RPBE), the mean absolute error was 0.41 eV (46% of the mean size) in rev-vdW-DF2, 0.50 (55%) in r²SCAN+rVV10, 0.35 (39%) in optB88-vdW and 0.16 (18%) in RPBE. On average rev-vdW-DF2 put the 7 from the gas 0.56 eV (77%) too low, the 5 splittings on the surface 0.29 eV (31%) too low and the 3 recombinations 0.28 eV (22%) too high. In rev-vdW-DF2, 29 differences between them of over 0.2 eV (0.87 on average) were 58% off, and 86% had the right sign. So rev-vdW-DF2 missed our pass mark (0.2 eV and 25%, with differences under 50% off and 85% right in sign). RPBE met it. Trends between faces are barely tested. No measured case had a halogen, a precursor or a large ligand, or was on Mo or a silicide.", "In all 26 whole reactions that were checked against tabulated enthalpies (of metal halides, carbonyls and RuO₄), all four methods put the way from the gaseous precursor to the film too far uphill, by a mean 1.6 to 1.9 eV a molecule (47% to 57% of the mean size). Their spread doesn't show this error, and how it's shared among the steps is unknown.", "That check is of clean faces. Among spectators only two values were checked, water's binding among O on Ru and CO's barrier to burning among O on Rh (with 0.44 of a layer, against the measured 0.5), and the mean absolute error was 0.18 eV (20% of the mean size) in rev-vdW-DF2, 0.33 (37%) in r²SCAN+rVV10, 0.18 (21%) in optB88-vdW and 0.27 (30%) in RPBE. These are too few for a pass.", "A lower arrangement may exist. A fragment that is no step's reactant has seldom had such a start.", "Of 161 random states and tops on covered faces, a search twice as long from another seed found one lower by over 0.1 eV for 29 (18%), by 1.12 eV at most, and only a higher one for 25. It found one for 1 of the 2 that had none.", "In 14 random cases with no spin in the narrower cells, VASP's r²SCAN+rVV10 gave the saddles' heights over their two ends within 0.008 eV of this program's on average (1.0% of their mean size), and 0.04 eV at worst."], "outcome": "The top is a saddle that was converged on DFT's forces, with a negative curvature along its mode. DFT relaxations from its two sides gave the structures before and after it. Those could stop at 0.05 eV/Å, so either may be a shelf and no true minimum.", "top_above_the_reactants_eV": {"covered": {"rev-vdW-DF2": 0.81, "r²SCAN+rVV10": 0.87, "optB88-vdW": 0.75, "RPBE": 0.92, "range": "0.17 eV, 20% of their mean size (0.12 eV without RPBE)"}, "clean": {"rev-vdW-DF2": 0.83, "r²SCAN+rVV10": 0.88, "optB88-vdW": 0.77, "RPBE": 0.9}}, "top_above_the_free_molecule_eV": {"covered": {"rev-vdW-DF2": -0.66, "r²SCAN+rVV10": -1.03, "optB88-vdW": -0.69, "RPBE": 1.21, "range": "2.24 eV, 250% of their mean size (0.37 eV without RPBE)", "signs": "differ, but only by RPBE's"}, "clean": {"rev-vdW-DF2": -0.71, "r²SCAN+rVV10": -1.05, "optB88-vdW": -0.73, "RPBE": 1.08}}, "rise_of_the_top_from_the_clean_face_eV": {"rev-vdW-DF2": 0.05, "r²SCAN+rVV10": 0.02, "optB88-vdW": 0.04, "RPBE": 0.13, "range": "0.11 eV, of values near zero (0.03 eV without RPBE)", "signs": "too near zero to tell"}, "rates": {"about": "By transition-state theory, at kT/h over the highest in free energy of the top and the two sides, with no tunnelling, diffusion or count of equivalent paths. Where two fragments meet, a constant is per site, and is to be multiplied by both coverages. The adsorbate's atoms vibrate harmonically on a rigid slab, with imaginary modes and those under 50 cm⁻¹ raised to that, which understates the entropy of what is loosely bound. They leave out the layer's own vibrations and the entropy of its arrangements. The products apart have no energy here, so no rise to them is counted.", "°C": [200, 300, 400], "forward": {"rev-vdW-DF2_zero_point_change_to_the_top_eV": -0.15, "rev-vdW-DF2_prefactor_over_the_top_at_300_°C_per_s": "1.9e+13", "log10_rate_constant_per_s": {"rev-vdW-DF2": [6.1, 7.4, 8.4], "r²SCAN+rVV10": [5.6, 7.0, 8.0], "optB88-vdW": [6.9, 8.0, 8.9], "RPBE": [5.0, 6.5, 7.6], "range": [1.9, 1.5, 1.3], "range_without_RPBE": [1.3, 1.0, 0.9]}}, "from_the_gas": {"about": "Of an ideal gas that is trapped at every collision, and then either leaves or takes this step, on 15 sites a nm². It assumes a free way to where the path begins, which may be a ready hole in the layer, so the real chance may be orders of magnitude lower.", "collisions_per_site_and_s_at_10_Pa": [4900.0, 4400.0, 4100.0], "log10_chance_per_collision_if_the_way_in_is_free": {"rev-vdW-DF2": [0.0, 0.0, 0.0], "r²SCAN+rVV10": [0.0, 0.0, 0.0], "optB88-vdW": [0.0, 0.0, 0.0], "RPBE": [-16.3, -14.1, -12.6], "range": [16.3, 14.1, 12.6], "range_without_RPBE": [0.0, 0.0, 0.0]}}}, "in_rev-vdW-DF2": {"apart": {"Rh(cod)(Cp)*": "C to 1 Rh (×5)", "H*": "H to 3 Rh"}, "along_the_path": {"before": {"eV_against_the_top_on_the_structures_mesh": -0.47, "parting_C6–H8_Å": 1.11, "bonded": "no bond to the slab"}, "top": {"eV_against_the_top_on_the_structures_mesh": 0.0, "parting_C6–H8_Å": 1.53, "bonded": "C to 1 Rh; H to 1 Rh"}, "after": {"eV_against_the_top_on_the_structures_mesh": -0.53, "parting_C6–H8_Å": 2.46, "bonded": "C to 1 Rh; H to 3 Rh"}}, "at_the_top": {"bonds_to_the_slab_Å": {"C6–Rh(s)": [2.3], "H8–Rh(s)": [1.64]}, "own_bonds_Å": {"Rh1–C2": 2.16, "Rh1–C4": 2.12, "C2–C4": 1.44, "C4–C6": 1.48, "C6–C9": 1.54, "Rh1–C12": 2.15, "C9–C12": 1.52, "Rh1–C14": 2.12, "C12–C14": 1.42, "C14–C16": 1.51, "C2–C19": 1.52, "C16–C19": 1.54, "Rh1–C22": 2.29, "Rh1–C24": 2.26, "C22–C24": 1.44, "Rh1–C26": 2.25, "C24–C26": 1.42, "Rh1–C28": 2.19, "C26–C28": 1.44, "Rh1–C30": 2.28, "C22–C30": 1.42, "C28–C30": 1.44}, "bader_charge_e": 0.18, "bader_charges_e": {"Rh1": 0.5, "C2": -0.14, "C4": -0.12, "C6": -0.07, "C9": 0.06, "C12": -0.09, "C14": -0.07, "C16": 0.06, "C19": 0.04, "C22": -0.09, "C24": -0.09, "C26": -0.08, "C28": -0.11, "C30": -0.08}, "work_function_eV": {"the_layer_alone": 5.48, "with_it": 4.27}, "wavenumbers_cm-1": "829i 27 32 43 46 58 77 103 136 171 187 223 244 257 304 313 325 347 365 370 419 463 487 531 567 575 608 668 692 764 769 777 796 808 809 812 834 838 855 862 880 896 917 924 949 968 981 995 1000 1016 1037 1041 1066 1075 1102 1121 1152 1163 1195 1216 1243 1258 1268 1293 1309 1324 1328 1339 1341 1367 1391 1399 1420 1421 1438 1451 1807 2679 2821 2894 2913 2948 2958 2961 2965 2994 3014 3041 3107 3125 3129 3152 3157", "to_the_nearest_spectators_Å": ["H20–H(l) 2.58", "H25–H(l) 2.88", "H8–H(l) 3.24"], "structure_Å": "Rh1 0.00 0.00 4.36; C2 -0.57 1.21 2.66; H3 -1.55 0.80 2.36; C4 0.59 0.40 2.36; H5 0.42 -0.60 1.91; C6 2.00 0.86 2.34; H7 2.67 -0.01 2.37; H8 2.65 1.85 1.39; C9 2.35 1.82 3.50; H10 2.09 2.86 3.26; H11 3.44 1.79 3.65; C12 1.62 1.36 4.76; H13 2.26 0.90 5.52; C14 0.39 1.91 5.19; H15 0.18 1.88 6.26; C16 -0.36 3.00 4.45; H17 -1.37 3.08 4.89; H18 0.12 3.99 4.60; C19 -0.52 2.70 2.95; H20 -1.44 3.17 2.56; H21 0.31 3.17 2.36; C22 -0.35 -2.26 4.18; H23 -0.07 -2.83 3.30; C24 -1.61 -1.58 4.36; H25 -2.43 -1.59 3.65; C26 -1.60 -0.94 5.63; H27 -2.41 -0.38 6.07; C28 -0.30 -1.15 6.20; H29 0.04 -0.80 7.17; C30 0.45 -2.02 5.32; H31 1.46 -2.39 5.49; Rh(s) 2.03 1.12 0.06; H(l) -3.37 2.65 0.94; H(l) -3.38 -1.97 0.96; H(l) 3.36 4.99 0.97"}}, "notes": ["In RPBE the reactant lies above the free molecule at this structure, so barriers and rates from that state mean little there."], "doubts": ["The barrier to getting through the layer from the gas has no estimate here, and may be what limits this step."], "run_times": ["a search for a fragment's layers with the learned potential PET-MAD (137 atoms): 1,607 s on 16 vCPUs (AMD EPYC).", "anneals by molecular dynamics, and relaxations with a learned potential, and not DFT (108 atoms): 67 s on one shared H100.", "relaxations with a learned potential, and not DFT (108 atoms): 1 s on one shared H100.", "rev-vdW-DF2 relaxation of a slab in our DFT code, 4 runs (108 atoms): 54 to 100 s each on 16 vCPUs (AMD EPYC, Intel Xeon).", "rev-vdW-DF2 single point on a slab in our DFT code, with a search for lower electronic states, 4 runs (108 to 139 atoms): 49 to 1,102 s each on 16 vCPUs (AMD EPYC).", "a search for a fragment's poses with the learned potential PET-MAD (131 atoms): 1,422 s on 16 vCPUs (AMD EPYC).", "a search for a step's saddles with the learned potential PET-MAD, 2 runs (131 to 139 atoms): 3,098 to 5,365 s each on 16 vCPUs (AMD EPYC, Intel Xeon).", "a search for a fragment's poses among spectators with the learned potential PET-MAD (139 atoms): 540 s on 16 vCPUs (Intel Xeon).", "rev-vdW-DF2 search for a saddle and its ends in our DFT code, with the learned potential PET-MAD choosing the steps (139 atoms): 2,605 s on 16 vCPUs (AMD EPYC).", "r²SCAN+rVV10 single point on a slab in our DFT code, with a search for lower electronic states, 2 runs (108 to 139 atoms): 271 to 1,547 s each on 16 vCPUs (AMD EPYC, Intel Xeon).", "optB88-vdW single point on a slab in our DFT code, with a search for lower electronic states, 2 runs (108 to 139 atoms): 90 to 172 s each on 16 vCPUs (AMD EPYC).", "RPBE single point on a slab in our DFT code, with a search for lower electronic states, 2 runs (108 to 139 atoms): 100 to 143 s each on 16 vCPUs (AMD EPYC).", "rev-vdW-DF2 force constants of an adsorbate by finite differences in our DFT code, 6 runs (139 atoms): 1,263 to 4,499 s each on 16 vCPUs (AMD EPYC, Intel Xeon)."]}